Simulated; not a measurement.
{"formula": "CoPt4Be", "space_group": "P4/mmm", "property": "relaxed structure and formation energy", "method": {"name": "r²SCAN", "program": "our DFT code", "known_error": "On magnetic metals in our tests, it missed measured formation enthalpies by 0.08 eV per atom and volumes by 2% on average. Its competing phases and elements may have used any of our builds. Put on one zero, their energies agreed within 0.13 meV per atom in nine of ten, but about one magnetic run in fifty ended in another state."}, "notes": ["A learned potential took the relaxation's first steps, and DFT finished it. No distortion of lower symmetry was looked for, except any that an order of spins or orbitals brings, so the crystal may be unstable against one.", "The values with spin–orbit coupling rest on a further run, with no atom moved and the spins started along c. All the others leave it out. In our tests on six compounds, our DFT code and VASP differed by 0.01 eV per atom on average in the coupling's effect on the formation energy.", "The hull is built from a list of measured and predicted phases of these elements, in the same method. Most of those were relaxed by a learned potential and then loosely by DFT, which in a few left the potential's cell as it was.", "In our tests the cohesive energies of 22 transition metals missed by 0.4 eV per atom on average, and a compound carries its elements' errors in proportion.", "The states at the Fermi level are averaged over about 0.1 eV.", "A label such as Pt1 counts that element's sites, in the structure's order.", "The formation energy is relative to ferromagnetic fcc Co (lower in r²SCAN than its usual form), fcc Pt and hcp Be.", "Our list of phases has no other structure of this formula, so none was compared.", "r²SCAN puts the magnetic metals Cr, Fe and Co too low in energy beside many of their compounds, so one that has been made can seem unstable, most of all where that element is among its competing phases. In our tests, the formation energies of CoSb, Co₂P, Zr₂Co, HfCo₂, FeGe, FeSi and Cr₃Si lay about 0.1 to 0.2 eV per atom above measured ones, but those of Pt's alloys with Cr or Fe (CrPt₃, FePt, FePt₃ and Fe₃Pt) lay about as far below.", "r²SCAN can give a metal moments that are too large, or that the real one lacks, and can choose the wrong order."], "structure": {"cell": {"a": 2.736, "c": 10.685}, "sites": [["Co", "1a", 0, 0, 0], ["Pt", "2g", 0, 0, 0.3649], ["Pt", "2h", 0.5, 0.5, 0.1653], ["Be", "1d", 0.5, 0.5, 0.5]], "relaxed_in": "r²SCAN", "before_relaxation": {"source": "a guess, made by putting other elements into another crystal's structure, and relaxing or resizing it with learned potentials", "space_group": "P4/mmm", "cell": {"a": 2.738, "c": 10.669}, "sites": [["Co", "1a", 0, 0, 0], ["Pt", "2g", 0, 0, 0.365], ["Pt", "2h", 0.5, 0.5, 0.1655], ["Be", "1d", 0.5, 0.5, 0.5]]}}, "values": {"formation_energy_eV_per_atom": -0.367, "energy_above_hull_meV_per_atom": 4, "cohesive_energy_eV_per_atom": 5.57, "band_gap_eV": 0.0, "states_at_fermi_level_per_eV_per_atom": 0.58, "unenhanced_sommerfeld_coefficient_mJ_per_K2_per_mol_of_atoms": 1.36, "density_g_per_cm3": 17.61, "volume_Å3_per_atom": 13.33, "magnetic_order": "ferromagnetic", "kind_of_order_is_decided_in_this_method": true, "net_moment_μB_per_formula_unit": 2.81, "formation_energy_with_spin_orbit_eV_per_atom": -0.342, "band_gap_with_spin_orbit_eV": 0.0, "states_at_fermi_level_with_spin_orbit_per_eV_per_atom": 0.59, "dimensions_of_bonding": 3, "is_polar": false, "nearest_neighbours_Å": {"Pt–Be": 2.41, "Co–Pt": 2.62}, "neighbours": {"Co": "8 Pt at 2.62 Å and 4 Co at 2.74 Å [cuboctahedron]", "Pt1": "4 Be at 2.41 Å and 9 Pt (4 at 2.74, 4 at 2.88 and 1 at 2.89 Å)", "Pt2": "4 Co at 2.62 Å and 8 Pt (4 at 2.74 and 4 at 2.88 Å) [cuboctahedron]", "Be": "8 Pt at 2.41 Å and 4 Be at 2.74 Å"}, "lowest_mixture_of_other_formulas": [{"formula": "Pt2Be", "space_group": "I4/mmm", "share_of_atoms": 0.5, "formation_energy_eV_per_atom": -0.589, "structure_is_by_analogy": true}, {"formula": "CoPt2", "space_group": "I4/mmm", "share_of_atoms": 0.5, "formation_energy_eV_per_atom": -0.152, "structure_is_from": "Alexandria"}], "energy_above_that_mixture_meV_per_atom": 4}, "notes_on_the_results": {"notes": ["The relaxed crystal is itself among the listed phases, one built by analogy with a form of NiPt₄Be."]}, "run_times": {"relaxation_and_ground_state": ["The learned potential PET-OMat, first guess at the structure, which DFT may not use (6 atoms): 6 s on 4 vCPUs (AMD EPYC).", "Our DFT code, r²SCAN single point, 14 runs: from 8 s (6 atoms, 144 k-points, spin-polarised) to 30 s (6 atoms, 512 k-points, spin-polarised, light settings) on 4 vCPUs, summing to 4.4 min.", "Our DFT code, r²SCAN single point, 5 runs (spin-polarised): from 20 s (24 atoms, 162 k-points, light settings) to 52 s (24 atoms, 128 k-points, light settings) on 16 vCPUs (Intel Xeon), summing to 2.7 min.", "Our DFT code, r²SCAN relaxation, 4 runs (spin-polarised): from 10 s (6 atoms, 1,176 k-points, 4 steps) to 24 s (12 atoms, 648 k-points, 4 steps) on 16 vCPUs (Intel Xeon), summing to 61 s.", "Our DFT code, r²SCAN single point (12 atoms, 676 k-points, spin-polarised): 2.0 min on 16 vCPUs (Intel Xeon).", "Our DFT code, r²SCAN relaxation (12 atoms, 676 k-points, spin-polarised, 5 steps): 5.5 min on 16 vCPUs (Intel Xeon).", "Our DFT code, r²SCAN single point with band energies (6 atoms, 1,296 k-points, bands at 255 k-points, spin-polarised): 31 s on 16 vCPUs (Intel Xeon).", "Our DFT code, r²SCAN single point with density of states (6 atoms, 363 k-points, 2,904-point k-mesh for the density of states, spin-polarised): 14 s on 16 vCPUs (Intel Xeon).", "Our DFT code, r²SCAN+SOC single point with density of states (6 atoms, 363 k-points, 2,904-point k-mesh for the density of states): 33 s on 16 vCPUs (Intel Xeon).", "Together these used 3.6 vCPU-hours."]}}